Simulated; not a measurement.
{"formula": "NdGaO3", "space_group": "Pnma", "property": "electronic permittivity and Born charges", "method": {"name": "HSE06 perturbation theory, with the ions held, on the structure from r²SCAN", "program": "our DFT code", "known_error": "In our tests of HSE06 on 19 crystals without moments, the electronic permittivity was typically 2% from the measured one, and at worst 35% too low, but no tested crystal had 4f in the core."}, "notes": ["The indices and the reflectance, at normal incidence, hold well below the gap and above the vibrations, and the polarisability is by Clausius and Mossotti's relation. A single permittivity is a mean over directions, and the single index and the reflectance follow from the mean electronic permittivity. The principal indices are listed lowest first, and the birefringence is their spread.", "Tensors have x along a and y in the plane of a and b, and a Born tensor is that of the atom at its site's listed position, with a row for each direction of the field. An element's sites are numbered in the structure's order.", "The structure's stability wasn't tested in HSE06.", "The remaining notes are on the crystal's structure and ground state.", "Nd is calculated as trivalent, with its 4f electrons held in the core, so their moment and levels are left out. Its PAW file is pslibrary's, regenerated with an added f projector that was set by agreement with VASP.", "The gap in r²SCAN is usually too narrow, but the 4f levels that are left out, above all Pr's and Tb's, can really lie inside a wide gap, and make the real one narrower still."], "caution": "Some of these results are doubtful; see the notes after them.", "values": {"electronic_permittivity": 4.24, "refractive_index": 2.06, "principal_refractive_indices": [2.044, 2.059, 2.077], "birefringence": 0.033, "reflectance_below_the_gap": 0.12, "electronic_polarisability_Å3_per_formula_unit": 7.17, "electronic_permittivity_tensor": [[4.24, 0, 0], [0, 4.18, 0], [0, 0, 4.31]], "born_charges_e": [{"site": "Nd", "mean": 4.04, "tensor": [[4.03, 0, 0.05], [0, 3.87, 0], [0.23, 0, 4.2]]}, {"site": "Ga", "mean": 3.35, "tensor": [[3.34, -0.1, 0.11], [-0.01, 3.37, 0.1], [0.06, 0.04, 3.34]]}, {"site": "O1", "mean": -2.46, "tensor": [[-2.2, 0, -0.21], [0, -2.69, 0], [-0.26, 0, -2.5]]}, {"site": "O2", "mean": -2.46, "tensor": [[-2.59, 0.07, 0.18], [0.1, -2.28, -0.08], [0.16, -0.11, -2.52]]}]}, "measured": ["Measured: electronic permittivity 4.3 (along a, 295 K, infrared generalized ellipsometry).", "Measured: electronic permittivity 4.22 (along b, polarized infrared reflectance).", "Measured: electronic permittivity 4.26 (along c, polarized infrared reflectance)."], "structure": {"cell": {"a": 5.516, "b": 7.721, "c": 5.433}, "sites": [["Nd", "4c", 0.0445, 0.25, 0.4893], ["Ga", "4a", 0, 0, 0], ["O", "4c", 0.4823, 0.25, 0.5802], ["O", "8d", 0.2117, 0.543, 0.7126]], "relaxed_in": "r²SCAN", "starting_structure": "a measured one from the Crystallography Open Database"}, "ground_state": {"method": "r²SCAN", "program": "our DFT code", "energy_above_hull_meV_per_atom": 0, "magnetic_order_without_4f_moments": "none"}, "notes_on_the_results": {"notes": ["The field's k-mesh was a little too coarse. So HSE06's response is corrected by two thirds of the change that r²SCAN shows from that mesh to a converged one, since HSE06's electronic permittivity changed by about that share in our tests. Uncorrected, the mean electronic permittivity is 4.23.", "The remaining notes are on the crystal's structure and ground state.", "Learned potentials relaxed some other structures of this formula and put them higher, and DFT didn't calculate them, so one may still be lower."]}, "run_times": {"this_property": ["Our DFT code, HSE06 single point (20 atoms, 18 k-points): 41 s on 16 vCPUs (AMD EPYC).", "Our DFT code, HSE06 DFPT permittivity and Born charges with their ground state (20 atoms, 18 k-points): 9.7 min on 16 vCPUs (AMD EPYC).", "Our DFT code, r²SCAN DFPT permittivity and Born charges with their ground state (20 atoms, 18 k-points): 97 s on 4 vCPUs (Intel Xeon 6975P-C).", "Our DFT code, r²SCAN DFPT permittivity and Born charges with their ground state (20 atoms, 36 k-points, 144-point k-mesh for the field's response in a reduced basis): 2.4 min on 16 vCPUs (Intel Xeon).", "Together these used 3.5 vCPU-hours."]}}